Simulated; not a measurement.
{"material": "amorphous SiO₂/largely crystalline HfO₂ with an oxide layer of 75% Ba and 25% Lu", "family": "dipole layers between amorphous silica and largely crystalline hafnia", "design": {"dopant": "Ba", "codopant": "Lu", "share": 25}, "added_cations_1e14_per_cm2": {"Ba": 5.44, "Lu": 1.81}, "method": "Learned potentials made this structure. NEP89 quenched the two films, and PET-MAD relaxed them, and then, with every mass set to 25 u, melted the middle of the stack at 5000 K, held it at 3200 K for 4.5 ps, cooled it to 1400 K in 9 ps and then to 100 K, and relaxed it. r²SCAN at 500 eV (PAW, Γ point, dipole correction) then relaxed it for up to 12 steps, towards 0.12 eV/Å. Atoms tagged 0 stayed where the potentials put them, and those tagged 2 moved as one body. The undoped stacks' and crystalline oxides' values were calculated beforehand in the DFT code, with the same PAW files. A threshold shift is the vacuum step of a blank, which is the same stack with a layer of HfO₂, less this stack's.", "check_against_measurements": "This method missed its check: for six elements, differences between mean shifts were 0.32 V off, where 0.25 was allowed and predicting no change gives 0.44. That supports a large change's direction, and not its size. The other quantities are unchecked. No measured shift was compared for Ba. No measured shift was compared for Lu.", "limits": "There is no silicon channel, gate metal or fixed charge, and the layer was put at the interface by hand. The potentials have no explicit long-range electrostatics. PET-MAD's energies favour large dipoles more than r²SCAN's do, so it probably exaggerates differences between layers. The slab's free faces can set its gap. The melt's height is fixed by an assumed volume for each oxide, which the added thickness mostly repeats.", "note": "This is one small glass. Its step scatters from glass to glass by 0.6 to 1.2 V, depending on the layer, so only the mean of many is a prediction. A state's shares are as the DFT code divides it among the atoms, and another division would give other shares.", "zero_of_the_shifts": "The blank only adds HfO₂ to HfO₂, which should shift nothing, yet its vacuum step lies 0.26 ± 0.05 V from that of the stack with no layer, for an unknown cause. So the zero of these shifts is unsure by about that much, and those from the blank were mostly more negative than the measured ones.", "threshold_shift_of_all_cells_V": {"mean": -1.091, "standard_error": 0.083, "cells": 128, "mean_from_the_stack_with_no_layer": -0.827}, "r2SCAN": {"vacuum_step_hafnia_less_silica_eV": -0.43, "slab_gap_eV": 3.757, "highest_filled_state_shares": {"O": 0.96, "Si": 0.0, "Hf": 0.04, "Lu": 0.0, "Ba": 0.0}, "lowest_empty_state_shares": {"O": 0.63, "Si": 0.1, "Hf": 0.03, "Lu": 0.03, "Ba": 0.21}, "threshold_shift_V": -1.25, "largest_force_left_eV_per_angstrom": 0.077, "dopants": {"Ba": {"effective_coordination_number": 5.14, "oxygen_bond_angstrom": 2.707, "share_of_its_oxygens_on_Si": 0.59, "share_of_its_oxygens_on_Hf": 0.52}, "Lu": {"effective_coordination_number": 4.46, "oxygen_bond_angstrom": 2.122, "share_of_its_oxygens_on_Si": 0.56, "share_of_its_oxygens_on_Hf": 0.44}}, "Si_O_Si_bridges": 42, "oxygens_on_one_Si": 12, "O_O_bonds": 0}, "structure_from_the_learned_potentials": {"cell_angstrom": [10.5, 10.5, 30.0], "elements": "O O Si O O Si O Si Si O O O Si O O O O O O O O O O Si O O O O O Si Si O Si Si O O O O Si O O O O Si Si O Si Si Si O O Si Si O Si O O O Si O O O Si O Si O O Si O O O Si O O Hf O O O Hf O Hf O O O O O O Hf O O Hf O O O O O Hf O Hf O Hf O Hf O Hf Hf O Hf Hf Hf O Hf O O Hf O O Hf O Hf O Hf O O O O O O O O Hf Hf O Hf O O O O Hf O Hf O O O Lu O O O O Ba Ba Ba O Lu Ba O O O Ba Ba O", "tags": "10111001000001111011110001100110010111100010001010000010110100100001101012122121121112211211112112221122221222212121212211221221111211122221121211111111111111111", "positions_angstrom": [[7.011, 8.528, 11.761], [4.267, 9.809, 8.989], [2.833, 1.16, 12.133], [0.23, 9.42, 15.328], [2.816, 8.724, 15.49], [1.011, 0.326, 6.941], [6.202, 9.382, 7.068], [9.276, 10.16, 15.398], [4.406, 6.244, 7.41], [1.91, 1.123, 5.84], [3.037, 5.492, 7.801], [6.726, 3.792, 5.38], [10.164, 8.204, 6.829], [1.127, 6.442, 10.142], [8.739, 10.385, 13.887], [1.485, 8.637, 13.182], [1.036, 6.853, 15.24], [7.624, 4.59, 7.799], [2.295, 9.099, 10.653], [9.9, 3.984, 14.048], [10.268, 3.914, 17.305], [2.939, 1.077, 10.48], [8.337, 10.475, 8.059], [10.288, 6.881, 9.37], [7.386, 8.302, 9.107], [1.792, 3.918, 9.51], [8.956, 9.86, 10.753], [5.408, 3.419, 7.662], [9.9, 5.67, 8.364], [2.754, 8.847, 12.206], [6.58, 4.541, 11.727], [10.489, 1.35, 7.647], [3.357, 1.663, 6.367], [1.473, 4.962, 10.696], [8.288, 2.269, 6.727], [0.292, 4.382, 11.623], [2.938, 5.245, 11.361], [5.897, 3.478, 12.798], [8.114, 8.452, 10.615], [9.252, 4.658, 5.877], [2.946, 2.609, 7.648], [0.332, 9.541, 6.216], [3.595, 10.232, 12.605], [2.288, 4.052, 7.976], [7.985, 3.82, 6.408], [8.599, 2.178, 9.363], [9.482, 3.839, 12.512], [4.647, 9.438, 7.448], [2.78, 10.22, 9.542], [0.233, 6.815, 6.194], [1.908, 10.267, 8.166], [6.268, 4.406, 8.652], [8.918, 1.454, 7.965], [4.84, 5.424, 6.044], [4.484, 3.538, 13.654], [10.433, 8.205, 8.443], [3.993, 5.135, 13.618], [6.396, 3.903, 10.202], [7.622, 9.087, 7.722], [9.189, 7.2, 10.532], [4.16, 0.255, 6.594], [5.475, 5.844, 8.619], [1.364, 8.352, 14.845], [4.175, 7.852, 7.2], [10.364, 5.351, 6.832], [8.543, 8.26, 6.669], [1.026, 4.237, 6.975], [4.052, 5.998, 12.219], [3.782, 7.591, 12.419], [4.233, 2.712, 5.45], [9.036, 2.331, 12.112], [5.255, 3.833, 6.066], [5.027, 4.212, 20.983], [6.727, 0.701, 24.559], [9.248, 2.28, 20.652], [6.73, 4.2, 24.569], [1.476, 0.699, 24.56], [10.496, 0.646, 21.002], [2.771, 9.441, 24.191], [4.953, 0.512, 15.847], [1.132, 7.826, 19.448], [9.497, 2.449, 22.8], [5.146, 0.621, 20.976], [7.191, 0.971, 17.561], [7.8, 2.797, 19.349], [9.168, 7.701, 24.612], [6.775, 5.947, 22.608], [6.547, 0.841, 19.495], [10.198, 4.096, 20.729], [6.772, 9.451, 22.602], [3.802, 5.939, 20.567], [2.615, 9.135, 18.67], [2.631, 7.683, 20.702], [5.136, 7.704, 20.946], [6.776, 2.457, 22.606], [1.182, 6.072, 18.547], [0.887, 4.111, 19.081], [1.524, 5.945, 22.608], [2.774, 2.445, 24.193], [6.728, 7.702, 24.561], [9.205, 9.567, 20.558], [2.78, 0.676, 20.315], [8.023, 9.447, 24.186], [4.244, 9.443, 22.8], [0.11, 0.699, 23.086], [8.024, 2.447, 24.19], [0.019, 9.531, 18.955], [8.024, 5.948, 24.193], [2.772, 5.942, 24.195], [0.109, 7.698, 23.087], [3.917, 7.695, 24.618], [8.706, 2.445, 17.419], [3.922, 4.193, 24.62], [2.244, 2.647, 18.754], [5.358, 7.695, 23.09], [7.62, 6.893, 17.79], [4.246, 5.945, 22.807], [1.433, 0.648, 18.833], [1.475, 7.694, 24.563], [0.112, 4.198, 23.09], [5.033, 2.258, 18.839], [3.996, 9.365, 20.378], [9.168, 0.695, 24.611], [9.495, 9.449, 22.794], [2.253, 0.649, 17.028], [3.916, 0.69, 24.613], [1.526, 2.455, 22.606], [3.555, 2.46, 12.807], [2.525, 4.364, 20.422], [5.144, 9.803, 18.676], [6.929, 8.643, 17.574], [5.363, 4.197, 23.094], [8.166, 9.174, 16.073], [3.706, 2.607, 20.316], [7.369, 3.528, 16.52], [4.248, 2.447, 22.806], [1.522, 9.446, 22.604], [9.172, 4.196, 24.613], [5.358, 0.695, 23.088], [7.611, 9.369, 19.36], [3.823, 9.823, 16.885], [1.479, 4.198, 24.568], [5.269, 8.278, 16.464], [9.496, 5.948, 22.804], [5.601, 2.322, 16.741], [10.262, 1.965, 18.909], [8.116, 4.773, 12.128], [9.577, 1.094, 16.124], [7.986, 0.732, 20.925], [6.872, 1.116, 10.495], [3.582, 6.221, 16.46], [6.147, 9.255, 13.98], [10.187, 7.787, 20.875], [9.866, 0.468, 12.241], [1.258, 2.43, 15.25], [4.384, 3.274, 15.218], [1.34, 1.125, 12.689], [4.476, 5.947, 18.784], [9.23, 5.79, 15.851], [7.152, 5.534, 19.882], [5.596, 5.84, 11.735]]}, "structure_after_r2SCAN": {"cell_angstrom": [10.5, 10.5, 30.0], "elements": "O O Si O O Si O Si Si O O O Si O O O O O O O O O O Si O O O O O Si Si O Si Si O O O O Si O O O O Si Si O Si Si Si O O Si Si O Si O O O Si O O O Si O Si O O Si O O O Si O O Hf O O O Hf O Hf O O O O O O Hf O O Hf O O O O O Hf O Hf O Hf O Hf O Hf Hf O Hf Hf Hf O Hf O O Hf O O Hf O Hf O Hf O O O O O O O O Hf Hf O Hf O O O O Hf O Hf O O O Lu O O O O Ba Ba Ba O Lu Ba O O O Ba Ba O", "tags": "10111001000001111011110001100110010111100010001010000010110100100001101012122121121112211211112112221122221222212121212211221221111211122221121211111111111111111", "positions_angstrom": [[6.996, 8.46, 11.705], [4.267, 9.809, 8.989], [2.869, 1.018, 12.129], [0.23, 8.954, 15.212], [2.874, 8.411, 15.285], [1.011, 0.326, 6.941], [6.202, 9.382, 7.068], [9.338, 9.791, 15.274], [4.406, 6.244, 7.41], [1.91, 1.123, 5.84], [3.037, 5.492, 7.801], [6.726, 3.792, 5.38], [10.164, 8.204, 6.829], [1.115, 6.406, 10.156], [8.793, 10.102, 13.78], [1.497, 8.433, 13.03], [1.184, 6.464, 14.971], [7.624, 4.59, 7.799], [2.312, 8.986, 10.572], [9.991, 3.69, 13.998], [10.351, 3.543, 17.126], [2.876, 1.005, 10.479], [8.337, 10.475, 8.059], [10.288, 6.881, 9.37], [7.386, 8.302, 9.107], [1.776, 3.886, 9.487], [8.991, 9.78, 10.7], [5.408, 3.419, 7.662], [9.9, 5.67, 8.364], [2.793, 8.695, 12.112], [6.647, 4.428, 11.714], [10.489, 1.35, 7.647], [3.357, 1.663, 6.367], [1.478, 4.916, 10.686], [8.288, 2.269, 6.727], [0.32, 4.281, 11.597], [2.974, 5.161, 11.301], [5.966, 3.336, 12.756], [8.117, 8.399, 10.595], [9.252, 4.658, 5.877], [2.946, 2.609, 7.648], [0.332, 9.541, 6.216], [3.625, 10.077, 12.525], [2.288, 4.052, 7.976], [7.985, 3.82, 6.408], [8.599, 2.178, 9.363], [9.555, 3.638, 12.47], [4.647, 9.438, 7.448], [2.772, 10.168, 9.53], [0.233, 6.815, 6.194], [1.908, 10.267, 8.166], [6.268, 4.406, 8.652], [8.918, 1.454, 7.965], [4.84, 5.424, 6.044], [4.544, 3.389, 13.593], [10.433, 8.205, 8.443], [4.043, 4.973, 13.546], [6.419, 3.852, 10.176], [7.622, 9.087, 7.722], [9.172, 7.141, 10.519], [4.16, 0.255, 6.594], [5.475, 5.844, 8.619], [1.426, 8.0, 14.666], [4.175, 7.852, 7.2], [10.364, 5.351, 6.832], [8.543, 8.26, 6.669], [1.026, 4.237, 6.975], [4.106, 5.872, 12.17], [3.843, 7.465, 12.334], [4.233, 2.712, 5.45], [9.107, 2.136, 12.042], [5.255, 3.833, 6.066], [5.161, 3.769, 20.744], [6.914, 0.254, 24.31], [9.362, 1.851, 20.438], [6.917, 3.754, 24.32], [1.662, 0.252, 24.31], [10.64, 0.21, 20.743], [2.958, 8.995, 23.941], [4.94, 0.237, 15.676], [1.27, 7.398, 19.218], [9.684, 2.002, 22.551], [5.295, 0.17, 20.743], [7.264, 0.616, 17.325], [7.903, 2.394, 19.153], [9.355, 7.254, 24.362], [6.962, 5.501, 22.358], [6.674, 0.418, 19.269], [10.327, 3.67, 20.52], [6.959, 9.004, 22.353], [3.937, 5.504, 20.362], [2.749, 8.71, 18.454], [2.763, 7.238, 20.472], [5.29, 7.27, 20.695], [6.963, 2.011, 22.356], [1.301, 5.661, 18.298], [1.006, 3.705, 18.887], [1.71, 5.498, 22.358], [2.961, 1.998, 23.944], [6.914, 7.255, 24.311], [9.331, 9.122, 20.33], [2.914, 0.239, 20.1], [8.21, 9.001, 23.936], [4.43, 8.997, 22.551], [0.296, 0.252, 22.836], [8.211, 2.0, 23.94], [0.134, 9.087, 18.728], [8.211, 5.501, 23.943], [2.959, 5.496, 23.946], [0.296, 7.251, 22.837], [4.104, 7.248, 24.368], [8.792, 2.079, 17.228], [4.109, 3.747, 24.37], [2.335, 2.218, 18.554], [5.545, 7.249, 22.84], [7.662, 6.478, 17.566], [4.433, 5.499, 22.557], [1.506, 0.227, 18.674], [1.662, 7.248, 24.313], [0.299, 3.752, 22.841], [5.126, 1.84, 18.644], [4.132, 8.922, 20.167], [9.355, 0.249, 24.361], [9.682, 9.002, 22.545], [2.273, 0.23, 16.849], [4.103, 0.243, 24.364], [1.713, 2.008, 22.357], [3.648, 2.303, 12.742], [2.648, 3.95, 20.196], [5.267, 9.38, 18.455], [6.97, 8.224, 17.382], [5.55, 3.751, 22.844], [8.197, 8.815, 15.91], [3.81, 2.181, 20.116], [7.468, 3.191, 16.343], [4.435, 2.001, 22.557], [1.709, 8.999, 22.354], [9.358, 3.749, 24.364], [5.544, 0.249, 22.838], [7.739, 8.959, 19.121], [3.874, 9.461, 16.707], [1.666, 3.751, 24.318], [5.32, 7.929, 16.224], [9.683, 5.501, 22.554], [5.69, 2.004, 16.583], [10.359, 1.569, 18.691], [8.187, 4.593, 12.12], [9.697, 0.71, 15.987], [8.129, 0.293, 20.683], [6.956, 1.059, 10.577], [3.643, 5.867, 16.281], [6.15, 9.084, 13.922], [10.331, 7.344, 20.636], [9.974, 0.276, 12.224], [1.388, 2.17, 15.257], [4.437, 3.105, 15.152], [1.412, 0.984, 12.76], [4.596, 5.516, 18.573], [9.342, 5.487, 15.721], [7.255, 5.062, 19.631], [5.673, 5.732, 11.747]]}, "run_times": ["melt and quench of 2 cells with the learned potential PET-MAD, 64 runs (161 atoms): 1,954 to 5,116 s each on 4 vCPUs (AMD EPYC, Intel Xeon).", "r²SCAN relaxation, 128 runs (161 atoms): 110 to 1,022 s each on 16 vCPUs (AMD EPYC, Intel Xeon).", "HSE06 single point, 4 runs (161 atoms): 421 to 685 s each on 16 vCPUs (AMD EPYC, Intel Xeon)."]}